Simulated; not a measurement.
{"material": "I4/mmm La₂BiO₂(101) on R-3c InF₃(01-12)", "family": "metals on semiconductors and insulators", "design": {"substrate": "InF3", "film": "La2BiO2", "fit": 1}, "method": "One abrupt interface between two stoichiometric slabs in vacuum, at 0 K, with the film strained to the substrate. Indices are on the axes of each space group's standard setting. Each crystal was relaxed beforehand in r²SCAN+rVV10 in VASP. The learned potential PET-MAD ranked its faces and endings, and with D3 chose the arrangement, and but for magnetic metals and some other magnets set the film's thinning and inner displacements and each slab's far face, which DFT holds as they are. r²SCAN+rVV10 in our DFT code (PAW, 480 eV, dipole correction) relaxed up to 6 Å on each side of the interface, and the same atoms of each slab alone, for up to three pairs of endings. The values are those of the pair with the highest work of separation less the cost of its two cuts, which is the potential's less what the bare slabs gain in DFT. Band edges are those of the unstrained bulk crystals in HSE06, plus any spin–orbit shift from r²SCAN in VASP, lined up by the atoms' potentials in each slab's middle, and followed to the interface along any field there.", "check_against_measurements": {"summary": "The barriers were compared with published measurements on 249 pairs, whatever face was measured and with a pair's two barriers related by its measured gap, and were 0.45 eV off for electrons and 0.53 for holes (root mean square), with the largest misses on wide gaps. Their differences between two substrates under one metal beat predicting none, though for electrons only narrowly without the gaps of over 5 eV, but those between two metals on one substrate didn't: they were 0.44 eV off against 0.38, though 70% of those measured at 0.2 eV or more had the right sign. The works were compared with those of 62 pairs, mostly from liquid drops on ceramics or glass and then raised by 28% (the median by which the solid metals' calculated surface energies exceed their liquids' measured surface tensions), and were 0.76 J/m² too high on average, most of all on nitrides, SiC and diamond, and their differences were worse than predicting none (1.04 against 0.54 J/m²). The dipole is unchecked. Where two metals' barriers were calculated to differ by 0.65 eV or more, the measured difference was typically a third of that, so a ranking of metals is the calculation's, and may not hold in real contacts. The 25 electron barriers that were calculated at 0.6 eV or less, with 1.5 eV or more for holes, were 0.5 eV too low on average. About a fifth of the library was added after this comparison: most of its magnets, ordered alloys and semimetals, every crystal of over 24 atoms, and those with Pr, Nd or a noble gas. Eleven electron barriers with those metals, seven of them Cr's, were then 0.77 eV off, or 0.43 without Cr on BN, which was 2.2 eV too low. Three more were stopped unfinished.", "properties": {"electron barrier": {"bar": "missed, with an error in a change of substrate of 0.63 eV, against a bar of 0.40 and 1.31 for predicting no change", "least_change_taken_as_resolved": "0.65 eV"}, "hole barrier": {"bar": "missed, with an error in a change of substrate of 0.80 eV, against a bar of 0.40 and 1.71 for predicting no change", "least_change_taken_as_resolved": "0.8 eV"}}, "failed": {"a barrier's change between two metals on one substrate": "an error of 0.44 eV, against a bar of 0.40 and 0.38 for predicting no change", "work of separation": "an error in a change of 1.04 J/m², against a bar of 0.45 and 0.54 for predicting no change"}}, "known_limit": "Against measurements of liquid metals on crystals with a gap, this method's works of separation did worse than predicting no change. They are those of ideal, clean faces, and can be many times the measured ones, above all on diamond, SiC and nitrides. Our DFT code often warns that a k-mesh, which is shifted off Γ, lacks the crystal's symmetry. For 107 bulk crystals with that warning, the HSE06 gaps were within 0.1 eV of VASP's. Its effect on the slabs is untested.", "warnings": ["Nothing tests how far the two crystals would react in time, or whether this interface could be grown. Other faces, endings or oxygen contents can give very different values."], "caution": "Some of these results are doubtful; see the notes after them.", "substrate": {"formula": "InF3", "space_group": "R-3c", "lattice_lengths_A": [5.083, 5.083, 14.821], "face": "(01-12)", "cells_in_the_ending": 1, "outer_planes_before_relaxing": "F, F₂ at 1.3 Å, In₂ at 1.9 Å, F₂ at 2.5 Å (the cut goes through a plane of F₂, and leaves it partly filled, with F)", "on_the_relaxed_bare_face": "each element's outermost atom lies at a depth of 0.0 Å for F and 1.7 Å for In", "hse06_gap_eV": 6.44, "r2scan_rvv10_gap_without_spin_orbit_coupling_eV": 5.04, "spin_orbit_coupling_included": true, "bare_ionisation_energy_eV": 11.22, "bare_electron_affinity_eV": 4.78}, "film": {"formula": "La2BiO2", "space_group": "I4/mmm", "lattice_lengths_A": [4.058, 4.058, 14.129], "face": "(101)", "cells_in_the_ending": 1, "outer_planes_before_relaxing": "O, La at 0.3 Å, La at 1.6 Å, O at 2.0 Å", "on_the_relaxed_bare_face": "each element's outermost atom lies at a depth of 0.0 Å for O, 0.4 Å for La and 2.8 Å for Bi", "note": "The lattice lengths are the unstrained crystal's, and the bare levels the strained film's.", "bare_work_function_eV": 2.35}, "fit": "3 cells of La₂BiO₂(101) on 3 of InF₃(01-12), with [11-1] along [20-2-1], in 87.6 Å² and 165 atoms; the film is strained by +2.9% and −4.9% in the plane and +1.7% along its normal", "values": {"electron_barrier_eV": -0.07, "hole_barrier_eV": 6.51, "work_of_separation_J_per_m2": 2.39, "shortest_distance_across_A": 2.08, "interface_dipole_eV": -2.37}, "standard_errors": {"electron_barrier_eV": 0.2, "hole_barrier_eV": 0.2, "interface_dipole_eV": 0.2}, "definitions": {"electron_barrier_eV": "The substrate's conduction edge less the Fermi level.", "hole_barrier_eV": "The Fermi level less the substrate's valence edge.", "work_of_separation_J_per_m2": "The energy to part the interface into two relaxed slabs, with the film still strained.", "shortest_distance_across_A": "The shortest distance between an atom of the substrate and one of the film.", "interface_dipole_eV": "How far joining raises the film's levels against the substrate's, from where a common vacuum level puts them.", "standard_errors": "Rough allowances for tied endings, a field in a slab, charge in r²SCAN's bands or a semimetal's gap on the k-mesh. They aren't statistical, and leave out the method's own error."}, "search": ["the learned potential PET-MAD, with D3's dispersion, relaxed 32 placings of 2 pairs of endings, and has a work of separation of 2.25 J/m² for this one", "InF₃ ends, before relaxing and in one cell of its face, in F, F₂ at 1.3 Å, In₂ at 1.9 Å, F₂ at 2.5 Å (the cut goes through a plane of F₂, and leaves it partly filled, with F)", "La₂BiO₂ ends, before relaxing and in one cell of its face, in O, La at 0.3 Å, La at 1.6 Å, O at 2.0 Å"], "other_endings": ["in the same DFT with La₂BiO₂ ending in Bi, O at 1.0 Å, La at 1.3 Å, La at 2.6 Å, which ranks 1.30 J/m² behind: electron barrier 0.32 eV, hole barrier 6.11 eV, dipole −1.17 eV and work of separation 1.04 J/m², with a bare work function of 3.94 eV for La₂BiO₂ and La–F nearest across (its joined cell's furthest atom, of F, moved 1.66 Å; less sure, for charge in r²SCAN's own bands, a rearranged joined cell, a rearranged bare slab and a slab that may have changed form)"], "bonding": "shortest distance across 2.08 Å (O–In, the film's atom first); contacts within 1.17 times their covalent radii and 0.7 Å of both atoms' shortest: O–In 3.4 per nm² at 2.08–2.09 Å, La–F 16.0 per nm² at 2.35–3.02 Å", "structure": {"cell_A": [[5.083, 5.746, 0.0], [-10.165, 5.746, 0.0], [0.0, 0.0, 43.2]], "symbols": "F F F In In F F F F F F In In F F F F F F In In F F F F F F In In F F F F F F In In F F F F F F In In F F F F F F In In F F F F F F In In F F F F F F In In F F F F F F In In F F F F F F In In F F F F F F In In F F F F F F In In F F F F F F In In F F F F F F In In F F F Bi O La La O Bi O La La O Bi O La La O Bi O La La O Bi O La La O Bi O La La O Bi O La La O Bi O La La O Bi O La La O", "substrate_atoms": 120, "positions_from_the_learned_potential_A": [[-8.52, 5.46, 7.0], [-0.82, 6.42, 8.26], [-1.53, 9.26, 8.18], [-7.62, 5.3, 8.73], [-5.11, 8.15, 8.98], [-4.16, 9.88, 9.45], [-3.38, 7.16, 9.38], [-0.89, 7.89, 10.82], [-6.92, 5.04, 10.7], [-3.43, 8.71, 12.06], [-4.21, 5.84, 12.05], [-5.08, 7.62, 12.66], [-7.62, 4.75, 12.66], [-1.67, 6.54, 13.26], [-5.95, 3.67, 13.26], [-3.35, 10.18, 14.55], [-4.28, 7.31, 14.55], [-5.95, 5.2, 15.84], [-1.67, 8.08, 15.84], [-2.54, 9.87, 16.44], [-5.08, 7.0, 16.44], [-4.21, 8.79, 17.04], [-3.41, 5.92, 17.04], [-0.81, 6.68, 18.34], [-1.74, 9.56, 18.34], [-3.41, 7.45, 19.63], [-4.21, 10.32, 19.63], [-5.09, 6.37, 20.16], [-2.52, 9.24, 20.17], [-6.69, 5.23, 20.89], [-0.92, 8.09, 20.92], [-3.28, 8.92, 22.13], [-4.11, 6.06, 22.03], [-5.77, 3.78, 23.31], [-1.26, 6.89, 24.09], [-2.43, 8.64, 23.95], [-4.85, 5.52, 23.83], [-4.21, 7.44, 24.39], [-3.56, 10.33, 24.58], [-5.62, 5.39, 25.73], [1.65, 5.46, 7.0], [-5.9, 6.42, 8.26], [-6.62, 9.26, 8.18], [2.54, 5.3, 8.73], [-0.03, 2.41, 8.98], [0.92, 4.13, 9.45], [-8.46, 7.16, 9.38], [-5.97, 7.89, 10.82], [3.25, 5.04, 10.7], [1.65, 2.97, 12.06], [-9.29, 5.84, 12.05], [0.0, 1.88, 12.66], [2.54, 4.75, 12.66], [-6.76, 6.54, 13.26], [-5.95, 9.41, 13.26], [1.74, 4.44, 14.55], [0.81, 1.56, 14.55], [4.21, 5.2, 15.84], [-6.76, 8.08, 15.84], [2.54, 4.12, 16.44], [0.0, 1.25, 16.44], [0.87, 3.04, 17.04], [-8.49, 5.92, 17.04], [-5.89, 6.68, 18.34], [3.35, 3.81, 18.34], [-8.49, 7.45, 19.63], [0.87, 4.58, 19.63], [-0.02, 0.62, 20.18], [2.55, 3.5, 20.14], [3.47, 5.2, 20.94], [-6.08, 8.05, 20.96], [1.56, 3.14, 21.99], [-9.54, 6.09, 22.22], [-5.92, 9.33, 23.4], [-6.7, 6.44, 23.39], [-7.69, 8.19, 23.64], [4.79, 5.52, 23.98], [0.74, 1.62, 24.58], [2.03, 4.46, 24.36], [-7.08, 8.17, 25.66], [-3.43, 5.46, 7.0], [-0.82, 0.68, 8.26], [-1.53, 3.51, 8.18], [-2.54, 5.3, 8.73], [-0.03, 8.15, 8.98], [-4.16, 4.13, 9.45], [1.71, 7.16, 9.38], [-0.89, 2.15, 10.82], [-1.83, 5.04, 10.7], [-3.43, 2.97, 12.06], [0.87, 5.84, 12.05], [0.0, 7.62, 12.66], [-2.54, 4.75, 12.66], [3.41, 6.54, 13.26], [-0.87, 3.67, 13.26], [-3.35, 4.44, 14.55], [0.81, 7.31, 14.55], [-0.87, 5.2, 15.84], [-1.67, 2.33, 15.84], [-2.54, 4.12, 16.44], [0.0, 7.0, 16.44], [-4.21, 3.04, 17.04], [1.67, 5.92, 17.04], [-0.81, 0.94, 18.34], [-1.74, 3.81, 18.34], [1.67, 7.45, 19.63], [-4.21, 4.58, 19.63], [-0.01, 6.37, 20.16], [-2.53, 3.5, 20.18], [-1.57, 5.21, 20.92], [-0.97, 2.32, 20.97], [-3.11, 3.43, 22.27], [0.94, 6.28, 22.06], [-0.43, 4.38, 23.84], [3.12, 6.83, 23.67], [-2.04, 3.19, 24.0], [0.79, 6.22, 24.04], [-3.9, 2.52, 24.74], [-3.02, 4.96, 24.82], [-1.47, 2.69, 25.97], [-2.79, 7.83, 36.2], [-7.96, 6.25, 36.05], [-5.72, 6.27, 35.82], [-3.61, 10.62, 34.32], [-6.38, 5.01, 33.95], [-3.2, 7.11, 33.25], [-8.39, 5.4, 31.97], [-6.11, 5.53, 31.68], [-4.16, 9.65, 30.38], [-1.88, 9.67, 29.99], [-3.96, 6.18, 29.0], [-3.88, 10.21, 27.97], [-6.65, 4.4, 27.7], [-4.77, 8.69, 26.48], [-2.41, 8.47, 26.04], [-6.18, 9.75, 36.2], [-1.18, 2.42, 36.05], [1.05, 2.44, 35.82], [3.17, 6.78, 34.32], [0.4, 1.18, 33.95], [-6.59, 9.03, 33.25], [-1.62, 1.57, 31.97], [0.67, 1.7, 31.68], [2.6, 5.78, 30.46], [-0.18, 0.18, 29.96], [-6.84, 7.8, 29.1], [2.86, 6.2, 28.09], [0.07, 0.78, 27.73], [2.07, 4.45, 26.84], [4.31, 5.06, 25.98], [0.6, 5.92, 36.2], [-4.57, 4.34, 36.05], [-2.34, 4.35, 35.82], [-0.22, 8.7, 34.32], [-2.99, 3.1, 33.95], [0.19, 5.2, 33.25], [-5.0, 3.49, 31.97], [-2.72, 3.62, 31.68], [-0.79, 7.66, 30.44], [-3.58, 2.05, 29.98], [-0.34, 4.11, 29.19], [-0.53, 8.02, 28.03], [-3.34, 2.43, 27.68], [-1.52, 6.4, 26.7], [0.7, 6.14, 26.1]], "relaxed_positions_A": [[-8.52, 5.46, 7.0], [-0.82, 6.42, 8.26], [-1.53, 9.26, 8.18], [-7.62, 5.3, 8.73], [-5.11, 8.15, 8.98], [-4.16, 9.88, 9.45], [-3.38, 7.16, 9.38], [-0.89, 7.89, 10.82], [-6.92, 5.04, 10.7], [-3.43, 8.71, 12.06], [-4.21, 5.84, 12.05], [-5.08, 7.62, 12.66], [-7.62, 4.75, 12.66], [-1.67, 6.54, 13.26], [-5.95, 3.67, 13.26], [-3.35, 10.18, 14.55], [-4.28, 7.31, 14.55], [-5.95, 5.2, 15.84], [-1.67, 8.08, 15.84], [-2.54, 9.87, 16.44], [-5.08, 7.0, 16.44], [-4.21, 8.79, 17.04], [-3.41, 5.92, 17.04], [-0.81, 6.68, 18.34], [-1.74, 9.56, 18.34], [-3.41, 7.45, 19.63], [-4.21, 10.32, 19.63], [-5.08, 6.37, 20.24], [-2.53, 9.25, 20.19], [-6.76, 5.3, 20.79], [-0.89, 8.14, 20.86], [-3.29, 8.93, 22.08], [-4.08, 6.01, 22.07], [-5.88, 4.14, 23.18], [-0.87, 7.36, 23.94], [-2.42, 8.84, 23.92], [-4.64, 5.62, 24.02], [-4.3, 7.8, 24.26], [-3.46, 10.58, 24.51], [-5.47, 6.04, 25.92], [1.65, 5.46, 7.0], [-5.9, 6.42, 8.26], [-6.62, 9.26, 8.18], [2.54, 5.3, 8.73], [-0.03, 2.41, 8.98], [0.92, 4.13, 9.45], [-8.46, 7.16, 9.38], [-5.97, 7.89, 10.82], [3.25, 5.04, 10.7], [1.65, 2.97, 12.06], [-9.29, 5.84, 12.05], [0.0, 1.88, 12.66], [2.54, 4.75, 12.66], [-6.76, 6.54, 13.26], [-5.95, 9.41, 13.26], [1.74, 4.44, 14.55], [0.81, 1.56, 14.55], [4.21, 5.2, 15.84], [-6.76, 8.08, 15.84], [2.54, 4.12, 16.44], [0.0, 1.25, 16.44], [0.87, 3.04, 17.04], [-8.49, 5.92, 17.04], [-5.89, 6.68, 18.34], [3.35, 3.81, 18.34], [-8.49, 7.45, 19.63], [0.87, 4.58, 19.63], [-0.0, 0.62, 20.21], [2.55, 3.5, 20.17], [3.4, 5.28, 20.82], [-6.02, 8.11, 20.91], [1.6, 3.04, 21.97], [-9.5, 6.11, 22.17], [-5.92, 9.64, 23.21], [-6.49, 6.59, 23.39], [-7.48, 8.32, 23.65], [4.85, 5.74, 24.02], [0.92, 1.75, 24.52], [1.84, 4.46, 24.17], [-7.03, 8.39, 25.69], [-3.43, 5.46, 7.0], [-0.82, 0.68, 8.26], [-1.53, 3.51, 8.18], [-2.54, 5.3, 8.73], [-0.03, 8.15, 8.98], [-4.16, 4.13, 9.45], [1.71, 7.16, 9.38], [-0.89, 2.15, 10.82], [-1.83, 5.04, 10.7], [-3.43, 2.97, 12.06], [0.87, 5.84, 12.05], [0.0, 7.62, 12.66], [-2.54, 4.75, 12.66], [3.41, 6.54, 13.26], [-0.87, 3.67, 13.26], [-3.35, 4.44, 14.55], [0.81, 7.31, 14.55], [-0.87, 5.2, 15.84], [-1.67, 2.33, 15.84], [-2.54, 4.12, 16.44], [0.0, 7.0, 16.44], [-4.21, 3.04, 17.04], [1.67, 5.92, 17.04], [-0.81, 0.94, 18.34], [-1.74, 3.81, 18.34], [1.67, 7.45, 19.63], [-4.21, 4.58, 19.63], [0.01, 6.37, 20.23], [-2.58, 3.49, 20.24], [-1.63, 5.23, 20.88], [-0.92, 2.39, 20.84], [-3.37, 3.17, 22.24], [0.81, 6.28, 22.19], [-0.29, 4.64, 25.78], [3.27, 7.0, 23.56], [-0.69, 4.02, 23.53], [1.27, 7.58, 23.81], [-4.09, 3.67, 24.97], [-2.75, 5.83, 24.88], [-1.16, 2.27, 26.22], [-2.67, 8.03, 36.17], [-7.84, 6.45, 36.03], [-5.6, 6.47, 35.79], [-3.48, 10.82, 34.3], [-6.26, 5.21, 33.92], [-3.08, 7.31, 33.22], [-8.27, 5.6, 31.94], [-5.98, 5.73, 31.66], [-4.03, 9.85, 30.34], [-1.74, 9.94, 29.93], [-3.51, 6.25, 29.06], [-3.78, 10.31, 27.94], [-6.54, 4.61, 27.61], [-4.72, 8.71, 26.52], [-2.33, 8.69, 25.99], [-6.06, 9.95, 36.17], [-1.06, 2.62, 36.03], [1.17, 2.64, 35.79], [3.29, 6.98, 34.3], [0.52, 1.38, 33.92], [-6.47, 9.23, 33.22], [-1.49, 1.77, 31.94], [0.79, 1.9, 31.66], [2.72, 5.99, 30.4], [-0.05, 0.37, 29.95], [-6.95, 8.18, 29.14], [2.93, 6.36, 28.09], [0.14, 0.89, 27.64], [2.05, 4.82, 26.54], [4.39, 5.1, 25.94], [0.72, 6.12, 36.17], [-4.45, 4.54, 36.03], [-2.21, 4.55, 35.79], [-0.1, 8.9, 34.3], [-2.87, 3.3, 33.92], [0.31, 5.4, 33.22], [-4.88, 3.69, 31.94], [-2.6, 3.82, 31.66], [-0.59, 7.93, 30.32], [-3.41, 2.29, 29.94], [-0.26, 4.46, 29.19], [-0.3, 8.38, 27.94], [-3.05, 2.74, 27.55], [-1.16, 6.71, 26.48], [1.19, 6.93, 25.8]], "largest_force_eV_per_A": 0.183}, "notes_on_the_results": {"warnings": ["InF₃'s bare levels, and so the dipole, are those of its partly filled plane, and may be far from a real surface's. So may the line-up, where the crystals hardly bond.", "The Fermi level has reached r²SCAN's own conduction band, whose carriers hold it back, so the barriers are less sure. The edges are read just behind the relaxed atoms.", "A negative barrier's size isn't reliable, since the edges were corrected after the charge had settled, and the k-mesh misses the band's extremum. It means that there is little or no barrier, and that the other is about the gap.", "The joined cell has rearranged, moving an atom of F in InF₃ by 3.7 Å, and another search could end elsewhere.", "The crystals have begun to react or mix, and the values include that. These atoms have lost at least half of their shortest bonds to their own crystal, and are bonded to the other: 3 F of InF₃ (from In to La) and 1 In of InF₃ (from F to La).", "Alone, the slab of InF₃ has rearranged, moving an atom of F by 1.9 Å. Its bare levels are that slab's, and the work is measured against it.", "The calculated cell of InF₃ differs in shape from its measured one by over 5%, so the fit and the strains may not be the real crystal's."]}, "run_times": ["structure search with the learned potential PET-MAD and D3 (165 atoms): 561 s on 16 vCPUs (AMD EPYC).", "r²SCAN+rVV10 potentials and edges of a bulk crystal in our DFT code (8 atoms): 10 s on 16 vCPUs (AMD EPYC).", "HSE06 band edges of a bulk crystal in our DFT code (8 atoms): 8 s on 16 vCPUs (Intel Xeon).", "r²SCAN+rVV10 relaxation of a slab in our DFT code, 5 runs (45 to 165 atoms): 92 to 1,315 s each on 16 vCPUs (AMD EPYC, Intel Xeon).", "r²SCAN+rVV10 single point of a slab in our DFT code, 2 runs (165 atoms): 227 to 236 s each on 60 vCPUs (Intel Xeon).", "r²SCAN+rVV10 single point of a slab in our DFT code, 3 runs (45 to 120 atoms): 63 to 170 s each on 16 vCPUs (Intel Xeon)."]}